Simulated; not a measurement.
{"formula": "Au2TiIn", "space_group": "Fm-3m", "property": "magnetic ground state among collinear orders", "method": {"name": "r²SCAN", "program": "our DFT code", "known_error": "On metals with no moment on V to Ni or in an f shell in our tests, it told rightly whether a magnet has a net moment or is an antiferromagnet in 4 of 7, gave moments to 7 of 18 that have no magnetic order, and made weak magnets' moments several times too large. Its competing phases and elements may have used any of our builds. Put on one zero, their energies agreed within 0.13 meV per atom in nine of ten, but about one magnetic run in fifty ended in another state."}, "notes": ["The moments are spins alone, and a site's is that within a sphere whose radius is about 0.4 of its atom's shortest bond.", "The values with spin–orbit coupling rest on a further run, with no atom moved and the spins started along c. All the others leave it out."], "caution": "Some of these results are doubtful; see the notes after them.", "structure": {"cell": {"a": 6.613}, "sites": [["Au", "8c", 0.25, 0.25, 0.25], ["Ti", "4a", 0, 0, 0], ["In", "4b", 0.5, 0.5, 0.5]], "relaxed_in": "r²SCAN", "starting_structure": "a measured one from the Crystallography Open Database"}, "values": {"magnetic_order": "antiferromagnetic", "kind_of_order_is_decided_in_this_method": true, "net_moment_μB_per_formula_unit": 0.0, "site_moments_μB": {"Ti": [0.55, -0.55]}, "with_spin_orbit": {"sizes_of_spin_moments_μB": {"Ti": 0.53}}, "without_it_on_the_same_k_points": {"sizes_of_spin_moments_μB": {"Ti": 0.59}}, "list_of_orders": [{"order": "the ground state's order (spins opposed in 2/3 of the Ti–Ti pairs at 4.67 Å)", "energy_meV_per_magnetic_atom": -10.6}, {"order": "spins opposed in half of the Ti–Ti pairs at 4.67 Å", "energy_meV_per_magnetic_atom": -2.8}, {"order": "no moments", "energy_meV_per_magnetic_atom": 0}]}, "ground_state": {"method": "r²SCAN", "program": "our DFT code", "energy_above_hull_meV_per_atom": 79}, "repeats": [{"of": "relaxation and ground state", "report": ["VASP relaxed Au₂TiIn again in r²SCAN, from our DFT code's structure and magnetic order, with VASP's own PAW files and energies of the elements. Our DFT code's values are in brackets.", "It has space group Fm-3m, with a = 6.614 Å (6.613 Å).", "Formation energy: −0.341 eV per atom (−0.341).", "Volume: 18.09 Å³ per atom (18.08).", "Gap: 0.00 eV (0.00).", "Largest site moment: 0.58 μB (0.55).", "The repeat ended in the magnetic order that it was started in.", "The repeat started only from the ground state's magnetic order, so it doesn't test which order is lowest."], "run_times": {"this_calculation": ["The learned potential PET-OMat, finite-difference Hessian to precondition DFT's relaxation (8 atoms): 8 s on 4 vCPUs (Intel Xeon).", "VASP, r²SCAN relaxation (8 atoms, 1,372 k-points, spin-polarised, 2 steps): 21 min on 32 vCPUs (AMD EPYC).", "VASP, r²SCAN single point with band energies (8 atoms, 1,372 k-points, bands at 98 k-points, spin-polarised): 23 min on 16 vCPUs (AMD EPYC).", "Together these used 17 vCPU-hours."]}}], "notes_on_the_results": {"notes": ["By their coarse meshes of k-points, the list's energies can be several meV off.", "Spins are opposed in 2/3 of the Ti–Ti pairs at 4.68 Å and in none at 6.61 Å. The spins form alternating (100) layers, 3.3 Å apart. Only some starts reach its moments, and DFT often gives such a metal moments that the real one lacks, so this one's may not be real.", "This is the lowest state found from six collinear starts. The list's distances and energies, per Ti, are from rougher runs with fewer k-points, on the structure relaxed from parallel spins. With the two compared states relaxed and with the full k-points, this state lies 7.7 meV per Ti below the state without moments.", "In its magnetic order, a distortion strains the crystal by up to 1.6%, which is averaged out in the structure that is given."]}}